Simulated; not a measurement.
{"series": "Exchange of F in IrF6 with a co-reactant, in the gas", "what_changes": "the co-reactant", "about": "These values are gathered from the members' own records, and the series may have further members that aren't given here. A pair of members is compared in the methods that have both. The methods disagree on it if two put it in opposite orders, each by more than any stated margin, and it's otherwise too close to tell if one is within that margin. Signs are counted likewise. A percentage is null where the mean size is within the margin. Agreement between methods doesn't show that they're right.", "quantities": [{"quantity": "the reaction's enthalpy at 298 K, in kJ/mol", "methods_and_checks": ["Single points, in Gaussian bases, on PBE0-D3(BJ) structures, with shared vibrational and spin–orbit terms. CCSD(T) is in a triple-zeta basis, with MP2's correction to quadruple zeta. A member may never have been made. The check that follows covers only the members that are marked as within it. On 30 measured exchange enthalpies (nearly all the mean, per ligand, of replacing all of a centre's halides, methyls or hydrides with HF or water), ωB97M-V is off by a mean of 5 kJ/mol (11%), and passes the marks that were set beforehand."], "members": [{"member": "H2, which leaves H on the centre and gives H–F", "ωB97M-V": -25.4, "PBE0-D3(BJ)": -24.3, "r²SCAN-D4": 2.0, "ωB97M(2)": -18.4, "CCSD(T)": -29.6}, {"member": "SiH4, which leaves H on the centre and gives SiH3–F", "ωB97M-V": -135.5, "PBE0-D3(BJ)": -124.4, "r²SCAN-D4": -112.2, "ωB97M(2)": -127.9, "CCSD(T)": -141.2}, {"member": "NH3, which leaves NH2 on the centre and gives H–F", "note": "In ωB97M-V the broken-symmetry doublet (a mixture of spins, with ⟨S²⟩ = 1.06 in ωB97M-V) of IrF5(NH2) is only 8 kJ/mol higher, which is too little to be sure of its spin. The DFT code warned of IrF5(NH2) in CCSD(T) (large singles), so that method's value is less sure.", "ωB97M-V": -72.9, "PBE0-D3(BJ)": -71.8, "r²SCAN-D4": -49.7, "ωB97M(2)": -69.1, "CCSD(T)": -80.9}], "agreement": {"margin": 4.0, "all methods": {"on_each_member's_sign": {"agree": 2, "disagree": 0, "too_close_to_tell": 1}, "on_each_pair's_order": {"agree": 3, "disagree": 0}}, "PBE0-D3(BJ) against ωB97M-V": {"on_each_member's_sign": {"agree": 3, "disagree": 0}, "on_each_pair's_order": {"agree": 3, "disagree": 0}, "mean_difference": 4.43, "mean_absolute_difference_as_percent_of_the_mean_size": 5.7, "mean_absolute_difference_in_changes_between_members_as_percent_of_their_mean_size": 9.1}, "r²SCAN-D4 against ωB97M-V": {"on_each_member's_sign": {"agree": 2, "disagree": 0, "too_close_to_tell": 1}, "on_each_pair's_order": {"agree": 3, "disagree": 0}, "mean_difference": 24.6, "mean_absolute_difference_as_percent_of_the_mean_size": 31.6, "mean_absolute_difference_in_changes_between_members_as_percent_of_their_mean_size": 3.8}, "ωB97M(2) against ωB97M-V": {"on_each_member's_sign": {"agree": 3, "disagree": 0}, "on_each_pair's_order": {"agree": 3, "disagree": 0}, "mean_difference": 6.13, "mean_absolute_difference_as_percent_of_the_mean_size": 7.9, "mean_absolute_difference_in_changes_between_members_as_percent_of_their_mean_size": 3.5}, "CCSD(T) against ωB97M-V": {"on_each_member's_sign": {"agree": 3, "disagree": 0}, "on_each_pair's_order": {"agree": 3, "disagree": 0}, "mean_difference": -5.97, "mean_absolute_difference_as_percent_of_the_mean_size": 7.7, "mean_absolute_difference_in_changes_between_members_as_percent_of_their_mean_size": 3.5}}}]}